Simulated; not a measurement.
{"formula": "RhSbS4", "space_group": "C2/m", "property": "band gap under pressure", "method": {"name": "r²SCAN+rVV10, from cells of slightly less and more volume with the shape and atoms relaxed, at 0 K", "program": "dft", "known_error": "In our tests of r²SCAN on nine mostly stiff crystals without moments, the gap's dE/d ln V was on average 1.0 eV from the measured one and its dE/dP 7 meV per GPa, though a soft crystal's error per GPa can be many times that."}, "notes": ["Its molecules, chains or layers are only weakly bound to one another, so the modulus, and any slope per GPa, is rough.", "The slopes leave out spin–orbit coupling, which can change them.", "The remaining notes are on the crystal's structure and ground state.", "The gap in r²SCAN+rVV10 is typically 20 to 30% too narrow, by our tests."], "caution": "Some of these results are doubtful; see the notes after them.", "structure": {"cell": {"a": 11.545, "b": 3.573, "c": 6.148, "beta": 100.78}, "sites": [["Rh", "2a", 0, 0, 0], ["Sb", "2d", 0, 0.5, 0.5], ["S", "4i", 0.1236, 0, 0.3546], ["S", "4i", 0.3873, 0, 0.1127]], "relaxed_in": "r²SCAN+rVV10", "starting_structure": "a calculated one from the Alexandria database"}, "values": {"gap_slope_with_pressure_meV_per_GPa": -115, "gap_slope_with_log_volume_eV": 3.53, "least_direct_gap_slope_with_log_volume_eV": null, "hydrostatic_bulk_modulus_GPa": 30.7}, "ground_state": {"method": "r²SCAN+rVV10", "program": "dft", "energy_above_hull_meV_per_atom": 0, "band_gap_eV": 1.3, "band_gap_with_spin_orbit_eV": 1.3, "magnetic_order": "none"}, "notes_on_the_results": {"notes": ["With 2% less and more volume (steps of 0.02 in ln V), and the shape and atoms relaxed, the pressure changes by +0.70 and −0.53 GPa, which is a bulk modulus of 30.7 GPa. Each 1% of volume changes a by 0.81%, b by 0.08% and c by 0.08%, and the angles too.", "The r²SCAN+rVV10 gap changes by −71 meV when squeezed and by +70 meV when stretched, so dE/d ln V is 3.53 eV and dE/dP is −114.8 meV per GPa.", "The least direct gap changes by −59 meV when squeezed and by +32 meV when stretched. Those make no single slope. The squeezed side alone gives a dE/d ln V of 2.96 eV and the stretched side 1.61, and neither counts as a result."]}, "run_times": {"this_property": ["r²SCAN+rVV10 relaxation in a fixed cell, 7 runs (6 atoms, 324 k-points): from 8 s (1 step) to 14 s (4 steps) on 16 vCPUs (AMD EPYC), summing to 71 s.", "r²SCAN+rVV10 single point with band energies, 3 runs (6 atoms, 80 k-points): from 6 s (bands at 43 k-points) to 8 s (bands at 65 k-points) on 4 vCPUs (AMD EPYC), summing to 21 s.", "Together these used 20 vCPU-minutes."]}}